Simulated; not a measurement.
{"formula": "Ba3BiSn2O9", "space_group": "P-3m1", "property": "electric field gradients and quadrupole couplings", "method": {"name": "r²SCAN", "program": "dft", "known_error": "In our tests on 74 crystals, 83 quadrupole couplings of various elements lay typically 10% from the measured ones, and within 25% four times in five, though small ones can be far off."}, "notes": ["The gradients are for atoms at rest. Vzz is the tensor's principal value of largest size. A coupling is the size of eQVzz/h, for the isotope's tabulated quadrupole moment Q (Stone, IAEA, INDC(NDS)-0833, 2021, and for Bi arXiv:2503.19488). A site's number counts its element's sites in the structure's order. The gradients are calculated with harder PAW data than usual, which can change the gradients at elements other than Bi by about a tenth.", "Spin–orbit coupling is left out, which can move the gradients at and beside Bi and Sn. In our tests it moved some heavy elements' by next to nothing, and Bi's in Bi₂Se₃ by over half."], "caution": "Some of these results are doubtful; see the notes after them.", "structure": {"cell": {"a": 5.958, "c": 7.307}, "sites": [["Ba", "1a", 0, 0, 0], ["Ba", "2d", "1/3", "2/3", 0.3334], ["Bi", "1b", 0, 0, 0.5], ["Sn", "2d", "1/3", "2/3", 0.8413], ["O", "3e", 0.5, 0, 0], ["O", "6i", 0.1723, 0.8277, 0.6735]], "relaxed_in": "r²SCAN", "starting_structure": "a calculated one from the Alexandria database"}, "values": {"sites": {"Ba1": {"Vzz_1e21_V_per_m2": 1.29, "asymmetry": 0.0, "isotope": "137Ba", "quadrupole_coupling_size_MHz": 7.37, "highest_NQR_line_MHz": 3.68}, "Ba2": {"Vzz_1e21_V_per_m2": -0.48, "asymmetry": 0.0, "isotope": "137Ba", "quadrupole_coupling_size_MHz": 2.72, "highest_NQR_line_MHz": 1.36}, "Bi": {"Vzz_1e21_V_per_m2": 0.1, "asymmetry": 0.0, "Vzz_axis": "along c", "isotope": "209Bi", "quadrupole_coupling_size_MHz": 1.05, "highest_NQR_line_MHz": 0.174}, "Sn": {"Vzz_1e21_V_per_m2": -0.53, "asymmetry": 0.0}, "O1": {"Vzz_1e21_V_per_m2": 10.4, "asymmetry": 0.0, "isotope": "17O", "quadrupole_coupling_size_MHz": 6.45, "highest_NQR_line_MHz": 1.93}, "O2": {"Vzz_1e21_V_per_m2": 11.1, "asymmetry": 0.0, "isotope": "17O", "quadrupole_coupling_size_MHz": 6.88, "highest_NQR_line_MHz": 2.07}}}, "ground_state": {"method": "r²SCAN", "program": "dft", "energy_above_hull_meV_per_atom": 23, "magnetic_order": "none"}, "notes_on_the_results": {"notes": ["At Bi, a coarser mesh of k-points changes the gradient by 33%.", "By Löwdin's projections, Bi's p orbital along the axis of Vzz holds 0.55 electrons, and the two across it 0.55 each on average. These counts move charge from anions to cations, so they compare only between sites with like neighbours, and to about 0.03 electron. In our tests an imbalance of under 0.2 electron followed the gradient poorly.", "At Ba1, Ba2, Sn, O1 and O2, a coarser mesh of k-points may change the gradient by up to a quarter, or by 0.04 × 10²¹ V/m² where it is small.", "The remaining notes are on the crystal's structure and ground state.", "The ground state's Fermi level lies about 0.7 eV below a gap of about 1.1 eV, with 1 hole between them for every 15 atoms.", "By the formula's charges, its Bi has a partly filled s shell, so in the real crystal those ions may split into two valences and open a gap. In our tests BaBiO₃, SrBiO₃ and BiO₂ were metals with one Bi site, but had gaps in lower forms with two."]}, "run_times": {"this_property": ["r²SCAN single point with electric field gradients, 2 runs (15 atoms, 800 eV cutoff): 18 s (525 k-points) and 27 s (972 k-points) on 16 vCPUs (AMD EPYC).", "r²SCAN single point (15 atoms, 525 k-points): 13 s on 16 vCPUs (AMD EPYC).", "Together these used 15 vCPU-minutes."]}}